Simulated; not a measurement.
{"formula": "CuCrO2", "space_group": "P6_3/mmc", "property": "surface energy and band edges", "of": {"face": "(1 0 -1 0)", "termination": "CuO2, with 2 Cr at 0.87 Å beneath it as cut"}, "method": {"name": "r²SCAN+U (U = 1 eV on Cr) on a slab, with HSE06 for the band edges that are marked so", "program": "dft", "known_error": "Magnets with a gap are untested, and on ten faces of other crystals ionisation energies were on average 0.8 eV too low in r²SCAN and 0.4 eV off in HSE06, and up to 1.7 and 1.1 too low. No slab in those tests had a U."}, "notes": ["The slab was started in the crystal's magnetic order, and no other was tried at the face.", "The band edges are the crystal's own, and leave out the face's states in the gap.", "The moments are sizes, for each element's outermost atoms, however deep those lie. Each is within a sphere whose radius is about 0.4 of its atom's shortest bond, so a change in that bond at the face changes the value by that alone.", "The cut breaks 11.8 Cr–O (1.99 Å) bonds per nm², for the two new faces together.", "With a U, the d or f electrons at a face may have several states, and no other was sought.", "The slab is bare and stoichiometric. A learned potential (PET-OMat) chose its cut and starting positions, from which r²SCAN+U relaxed it, with its middle held. A reconstruction may have been missed.", "The remaining notes are on the crystal's structure and ground state.", "In our tests on oxides, the gap in r²SCAN with a U missed measured ones by 0.5 eV on average, and was about as often too wide as too narrow.", "r²SCAN+U can choose the wrong magnetic order, or give one to a crystal that really has none."], "caution": "The crystal's structure or ground state is in some doubt; see the notes after the results.", "structure": {"cell": {"a": 2.972, "c": 11.398}, "sites": [["Cu", "2c", "1/3", "2/3", 0.25], ["Cr", "2a", 0, 0, 0], ["O", "4f", "1/3", "2/3", 0.0888]], "relaxed_in": "r²SCAN+U (U = 1 eV on Cr)", "starting_structure": "a measured one from the Crystallography Open Database", "slab": {"atoms": 96, "thickness_A": 15.5, "surface_cell": {"a": 5.93, "b": 11.4, "gamma": 90.0}}}, "values": {"surface_energy_J_per_m2": 1.24, "ionisation_energy_eV": 5.21, "electron_affinity_eV": 3.07, "ionisation_energy_hse06_eV": 5.9, "electron_affinity_hse06_eV": 2.54, "gap_at_face_eV": 1.42, "filled_surface_states_above_valence_top_eV": 0.41, "empty_surface_states_below_conduction_bottom_eV": 0.32, "tensile_surface_stress_averaged_over_directions_N_per_m": 0.8, "outer_atoms_move_out_from_slab_middle_A": {"O": -0.07, "Cu": -0.14}, "moment_within_spheres_of_topmost_atoms_μB": {"Cr": 2.37}, "their_moment_within_spheres_in_the_crystal_μB": {"Cr": 2.44}}, "ground_state": {"method": "r²SCAN+U", "program": "dft", "energy_above_hull_meV_per_atom": 0, "magnetic_order": "antiferromagnetic"}, "notes_on_the_results": {"notes": ["The remaining notes are on the crystal's structure and ground state.", "In its magnetic order, a distortion strains the crystal by up to 0.3% and shifts atoms by up to 0.02 Å, which is averaged out in the structure that is given."]}, "run_times": {"this_property": ["The learned potential PET-OMat, first guess at the structure, which DFT may not use (32 atoms): 9 s on 4 vCPUs (Intel Xeon).", "The learned potential PET-OMat, screening and relaxations of candidate slabs, 5 runs: from 10 s (at most 96 atoms) to 4.5 min (at most 177 atoms, 4 faces) on 16 vCPUs, summing to 12 min.", "r²SCAN+U relaxation in a fixed cell, 10 runs (spin-polarised, cell with vacuum): from 71 s (64 atoms, 8 k-points, 4 steps) to 7.8 min (224 atoms, 4 k-points, 4 steps) on 16 vCPUs (AMD EPYC), summing to 33 min.", "r²SCAN+U single point, 16 runs (spin-polarised): from 22 s (32 atoms, 40 k-points) to 13 min (224 atoms, 10 k-points, cell with vacuum) on 16 vCPUs, summing to 50 min.", "r²SCAN+U single point with band energies, 5 runs (spin-polarised, cell with vacuum): from 2.7 min (96 atoms, 8 k-points, bands at 18 k-points) to 21 min (224 atoms, 10 k-points, bands at 14 k-points) on 16 vCPUs (AMD EPYC), summing to 50 min.", "r²SCAN+U single point with band energies (32 atoms, 24 k-points, bands at 1 k-point, spin-polarised): 44 s on 4 vCPUs (AMD EPYC).", "HSE06 single point with band energies (32 atoms, 24 k-points, bands at 5 k-points, spin-polarised): 1.9 min on 16 vCPUs (AMD EPYC).", "HSE06 single point, 3 runs (64 atoms, 6 k-points, spin-polarised, cell with vacuum): 6.3 to 7.5 min each on 16 vCPUs (AMD EPYC), summing to 21 min.", "Together these used 45 vCPU-hours.", "These runs were for 5 cuts of its faces together."]}}